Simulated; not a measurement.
{"formula": "Hf4BiAsP2", "space_group": "P-6m2", "property": "electron–phonon coupling and superconductivity", "method": {"name": "Harmonic phonons and their coupling to the electrons by linear response in r²SCAN, without spin–orbit coupling, and then the isotropic Eliashberg equations, with an assumed μ* of 0.13, the conventional value (arXiv:cond-mat/9604124), which we take at the phonons' root mean square energy", "program": "dft", "known_error": "In our tests on 39 superconductors it gave 0.3 to 5.5 times the measured transition temperature, and typically 1.3 times, on 20 its λ was typically 1.5 times the value inferred from experiment, and a few metals that hardly superconduct, or don't, got transitions of up to 12 K."}, "notes": ["The mesh of phonons stands for a supercell 11 Å wide. The electrons' smearing of 0.4 eV, with which the phonons were calculated, can hide a weak charge-density wave. For the sums over the Fermi surface, the phonons and their coupling were interpolated onto a much denser mesh.", "Spin–orbit coupling is left out, which may matter with Bi.", "A transition temperature of zero means that none was found down to 0.1 K."], "values": {"electron_phonon_coupling_lambda": 0.19, "lambda_by_the_element_that_moves": {"Hf": 0.13, "Bi": 0.03, "As": 0.01, "P": 0.02}, "three_lowest_branches_share_of_lambda_percent": 17, "most_strongly_coupled_share_of_the_zone_that_gives_half_of_lambda_percent": 27, "superconducting_temperature_K": 0.0, "superconducting_temperature_at_other_mu_star_K": {"0.10": 0, "0.16": 0}, "superconducting_temperature_anisotropic_K": 0.0, "sommerfeld_coefficient_with_phonon_enhancement_mJ_per_K2_per_mol_of_formula_units": 5.0, "states_of_both_spins_at_fermi_level_per_eV_per_atom": 0.22, "plasma_energy_eV": 2.5, "root_mean_square_fermi_speed_1e6_m_per_s": 0.46, "coupling_weighted_logarithmic_mean_phonon_energy_meV": 14, "coupling_weighted_root_mean_square_phonon_energy_meV": 20, "lambda_times_mean_square_phonon_energy_meV2": 73, "phonon_energy_below_which_half_of_lambda_lies_meV": 14, "highest_phonon_energy_meV": 49}, "structure": {"cell": {"a": 3.767, "c": 12.985}, "sites": [["Hf", "2g", 0, 0, 0.3678], ["Hf", "2h", "1/3", "2/3", 0.1584], ["Bi", "1a", 0, 0, 0], ["As", "1d", "1/3", "2/3", 0.5], ["P", "2i", "2/3", "1/3", 0.2612]], "relaxed_in": "r²SCAN", "starting_structure": "a calculated one from the Open Quantum Materials Database"}, "ground_state": {"method": "r²SCAN", "program": "dft", "energy_above_hull_meV_per_atom": 6, "magnetic_order": "none"}, "notes_on_the_results": {"notes": ["With an eighth of the points on the mesh for the Fermi surface, λ comes out within 1%. The density of states on the mesh for the Fermi surface is 5% above the converged one, so λ is probably about as much too high. The figure that is given for the states at the Fermi level is the converged one, and not the mesh's. The phonons' own mesh wasn't refined. The phonons were calculated directly at none of the wavevectors that would double the primitive cell, so an instability there could be missed."]}, "run_times": {"this_property": ["r²SCAN single point, 2 runs (8 atoms): 9 s (72 k-points) and 38 s (676 k-points) on 4 vCPUs (Intel Xeon).", "r²SCAN relaxation (8 atoms, 300 k-points, 2 steps): 18 s on 4 vCPUs (Intel Xeon).", "r²SCAN DFPT electron–phonon coupling with its ground state, Boltzmann resistivity and Eliashberg equations (8 atoms, 243 k-points, 9-point q-mesh, 4,608-point fine k- and q-mesh): 19 min on 60 vCPUs (Intel Xeon).", "Together these used 19 vCPU-hours."]}}